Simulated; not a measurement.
{"formula": "CaLaSi2", "space_group": "Pmc2_1", "property": "relaxed structure and formation energy", "method": {"name": "r²SCAN", "program": "dft", "known_error": "On alloys and other crystals with few anions or none in our tests, it missed measured formation enthalpies by 0.05 eV per atom and volumes by 1.5% on average. Its competing phases and elements may have used any of our builds. Put on one zero, their energies agreed within 0.13 meV per atom in nine of ten, but about one magnetic run in fifty ended in another state."}, "notes": ["A learned potential took the relaxation's first steps, and DFT finished it. No distortion of lower symmetry was looked for, except any that an order of spins or orbitals brings, so the crystal may be unstable against one.", "The hull is built from a list of measured and predicted phases of these elements, in the same method. Most of those were relaxed by a learned potential and then loosely by DFT, which in a few left the potential's cell as it was.", "The states at the Fermi level are averaged over about 0.1 eV.", "A label such as Si1 counts that element's sites, in the structure's order.", "The formation energy is relative to fcc Ca, double hcp La and diamond Si."], "caution": "Some of these results are doubtful; see the notes after them.", "structure": {"cell": {"a": 3.952, "b": 5.924, "c": 8.455}, "sites": [["Ca", "2a", 0, 0.1364, 0], ["La", "2b", 0.5, 0.3547, 0.3613], ["Si", "2a", 0, 0.3716, 0.6474], ["Si", "2b", 0.5, 0.1383, 0.7128]], "relaxed_in": "r²SCAN", "before_relaxation": {"source": "a calculated one from the Alexandria database", "space_group": "Pmc2_1", "cell": {"a": 3.943, "b": 5.926, "c": 8.442}, "sites": [["Ca", "2a", 0, 0.1381, 0], ["La", "2b", 0.5, 0.3571, 0.3606], ["Si", "2a", 0, 0.3701, 0.646], ["Si", "2b", 0.5, 0.1344, 0.7132]]}}, "values": {"formation_energy_eV_per_atom": -0.688, "energy_above_hull_meV_per_atom": 37, "cohesive_energy_eV_per_atom": 4.53, "band_gap_eV": 0.0, "states_at_fermi_level_per_eV_per_atom": 0.58, "unenhanced_sommerfeld_coefficient_mJ_per_K2_per_mol_of_atoms": 1.37, "density_g_per_cm3": 3.94, "volume_Å3_per_atom": 24.75, "magnetic_order": "ferromagnetic", "kind_of_order_is_decided_in_this_method": false, "net_moment_μB_per_formula_unit": 0.48, "dimensions_of_bonding": 3, "is_polar": true, "nearest_neighbours_Å": {"Si–Si": 2.47, "Ca–Si": 3.13, "La–Si": 3.13}, "neighbours": {"Ca": "7 Si at 3.13 to 3.29 Å and 6 La (2 at 3.71, 2 at 3.79 and 2 at 3.86 Å)", "La": "7 Si at 3.13 to 3.26 Å, 6 Ca (2 at 3.71, 2 at 3.79 and 2 at 3.86 Å) and 2 La at 3.95 Å", "Si1": "2 Si at 2.47 Å (106° apart), 4 La at 3.13 Å and 3 Ca (1 at 3.17, 1 at 3.26 and 1 at 3.29 Å)", "Si2": "2 Si at 2.47 Å (106° apart), 4 Ca at 3.13 Å and 3 La (1 at 3.18, 1 at 3.24 and 1 at 3.26 Å)"}, "shortest_distances_of_other_pairs_Å": {"Ca–Ca": 3.95}, "lowest_mixture_of_other_formulas": [{"formula": "Ca3La2Si4", "space_group": "Pnma", "share_of_atoms": 0.643, "formation_energy_eV_per_atom": -0.726, "structure_is_by_analogy": true}, {"formula": "La3Si5", "space_group": "P-62c", "share_of_atoms": 0.286, "formation_energy_eV_per_atom": -0.753, "structure_is_by_analogy": true}, {"formula": "CaSi", "space_group": "Cmcm", "share_of_atoms": 0.071, "formation_energy_eV_per_atom": -0.609, "structure_is_from": "the Materials Project"}], "energy_above_that_mixture_meV_per_atom": 37}, "notes_on_the_results": {"notes": ["Another structure of this formula, one built by analogy with a form of BaLaSi₂, in space group Cmcm, lies 2 meV per atom below the crystal, which counts as a tie, and has nearly the same volume.", "The magnetic order is undecided, since a rougher run with opposed spins, which are slight within the atomic spheres, ended near or below parallel spins and wasn't followed up. DFT often gives a metal weak moments that the real one lacks, so this one's may not be real."]}, "run_times": {"relaxation_and_ground_state": ["The learned potential PET-MAD, first guess at the structure, which DFT may not use (8 atoms): 13 s on 4 vCPUs (AMD EPYC).", "r²SCAN single point, 8 runs (8 atoms): from 13 s (168 k-points, light settings) to 70 s (168 k-points, spin-polarised, light settings) on 4 vCPUs (AMD EPYC), summing to 4.1 min.", "r²SCAN single point, 5 runs (spin-polarised): from 11 s (16 atoms, 84 k-points, light settings) to 23 s (8 atoms, 432 k-points) on 16 vCPUs (AMD EPYC), summing to 77 s.", "r²SCAN relaxation, 2 runs (8 atoms, 210 k-points): 12 s (5 steps) and 31 s (spin-polarised, 6 steps) on 16 vCPUs (AMD EPYC).", "r²SCAN single point with band energies (8 atoms, 432 k-points, bands at 212 k-points, spin-polarised): 32 s on 16 vCPUs (AMD EPYC).", "Together these used 58 vCPU-minutes."]}}